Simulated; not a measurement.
{"formula": "BiAlS3", "space_group": "Ama2", "property": "refractive index and optical absorption", "method": {"name": "r²SCAN with spin–orbit coupling, by independent particles, with the shift that would give HSE06's gap without the coupling, and without excitons, local fields or phonons", "program": "dft", "known_error": "In our tests it missed 15 measured gaps of compounds of Tl, Pb or Bi by 0.4 eV on average, mostly too low, and eight refractive indices were 4% too high."}, "notes": ["Each transition is smeared by 0.1 eV, which limits how well an onset is placed.", "Local fields would lower the index and the absorption most for light polarised perpendicular to its layers. In our tests on four layered semiconductors, that index less the one within the layers was 0.2 to 0.6 too high, so a large birefringence may be half the real one, and a small one many times too small or of the wrong sign.", "The remaining notes are on the crystal's structure and ground state.", "Without spin–orbit coupling, the gap in r²SCAN+rVV10 of a compound of Pb, Bi or Po can be far wider than the real one, as it is in PbTe and Bi₂Te₃.", "With spin–orbit coupling a gap in r²SCAN+rVV10 is usually too narrow, so it needn't be nearer the real one than the gap without."], "caution": "The crystal's structure or ground state is in some doubt; see the notes after the results.", "values": {"refractive_index_at_long_wavelengths": 2.71, "electronic_permittivity": 7.33, "refractive_index_at_589_nm": 3.09, "refractive_index_at_589_nm_by_polarisation": {"along a": 3.17, "along b": 3.02, "along c": 3.09}, "birefringence_at_long_wavelengths": 0.09, "birefringence_at_589_nm": 0.149, "abbe_number": null, "onset_of_direct_absorption_at_1_per_μm_eV": 2.36, "onset_above_band_gap_eV": 0.31, "onset_of_direct_absorption_at_10_per_μm_eV": 2.62, "direct_absorption_at_589_nm_per_μm": 0, "efficiency_of_an_ideal_solar_cell_0.5_μm_thick_by_direct_absorption_percent": 12.7}, "structure": {"cell": {"a": 3.872, "b": 21.323, "c": 6.219}, "sites": [["Bi", "4b", 0.25, 0.1634, 0], ["Al", "4b", 0.25, 0.3862, 0.0546], ["S", "4b", 0.25, 0.0711, 0.7024], ["S", "4b", 0.25, 0.29, 0.2064], ["S", "4b", 0.25, 0.4066, 0.7055]], "relaxed_in": "r²SCAN+rVV10", "starting_structure": "a calculated one from the Alexandria database"}, "ground_state": {"method": "r²SCAN+rVV10", "program": "dft", "energy_above_hull_meV_per_atom": 50, "magnetic_order": "none"}, "notes_on_the_results": {"notes": ["Every transition is moved up by 0.41 eV, which without the coupling would make the least direct gap 2.94 eV, as in HSE06. The coupling narrows r²SCAN's least direct gap by 0.58 eV, to 1.95 eV, which the shift makes 2.36 eV. It narrows r²SCAN's band gap by 0.60 eV, and the same change turns the 2.66 eV in HSE06 into 2.05 eV.", "All polarisations reach 1 per μm together, at 2.36 eV.", "Up to 9 eV, the mean ε₂, smoothed by 0.1 eV, has peaks of 8.5 at 3.6 eV, 9.0 at 5.5 eV and 6.0 at 7.4 eV.", "The mean index rises by 0.5246 from 656 to 486 nm, for an Abbe number of 4.0, which doesn't count, since the crystal absorbs at or near those wavelengths.", "Sunlight (AM1.5G) offers 13.4 mA/cm² above the band gap of 2.05 eV, of which a film 500 nm thick on a mirror, with no reflection at its front, absorbs 7.9 by direct transitions. With only the radiative loss of a perfect absorber with that gap, a film's efficiency would be 12.7%. With so indirect a gap a real film also absorbs with a phonon's help, as silicon does, and could be far more efficient.", "Without the coupling, by the same functional and shift, absorption would reach 1 per μm at 3.03 eV, which is 0.37 eV above its band gap of 2.66 eV; the spread between polarisations would be 0.15 eV; the index at 589 nm would be 2.84; the Abbe number would be 8.9; a film's efficiency would be 3.9%.", "The remaining notes are on the crystal's structure and ground state.", "Learned potentials relaxed some other structures of this formula and put them higher, and DFT didn't calculate them, so one may still be lower."]}, "run_times": {"this_property": ["r²SCAN single point, 2 runs (10 atoms): 8 s (40 k-points) and 59 s (144 k-points) on 4 vCPUs (Intel Xeon).", "r²SCAN single point with band energies, 2 runs (10 atoms, 40 k-points): 12 s (bands at 17 k-points) and 24 s (bands at 62 k-points) on 4 vCPUs.", "HSE06 single point with band energies (10 atoms, 48 k-points, bands at 5 k-points): 38 s on 16 vCPUs (Intel Xeon).", "r²SCAN+SOC single point with band energies (10 atoms, 40 k-points, with a search for the band edges over many further k-points): 16 s on 16 vCPUs (AMD EPYC).", "r²SCAN+SOC single point with independent-particle optics (10 atoms, 56 k-points, 3,584-point k-mesh for the optics, 166 bands): 7.9 min on 16 vCPUs (AMD EPYC).", "r²SCAN single point with independent-particle optics (10 atoms, 56 k-points, 3,584-point k-mesh for the optics, 83 bands): 1.7 min on 16 vCPUs (AMD EPYC).", "r²SCAN single point with independent-particle optics (10 atoms, 80 k-points, 40-point k-mesh for the optics, 83 bands, k·p interpolation between the k-points): 43 s on 4 vCPUs (AMD EPYC).", "Together these used 3.0 vCPU-hours."]}}